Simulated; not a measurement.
{"formula": "Cu15Nb2V3S20", "space_group": "P-42m", "property": "band gap under pressure", "method": {"name": "r²SCAN, from cells of slightly less and more volume with the shape and atoms relaxed, at 0 K", "program": "dft", "known_error": "In our tests of r²SCAN on nine mostly stiff crystals without moments, the gap's dE/d ln V was on average 1.0 eV from the measured one and its dE/dP 7 meV per GPa, though a soft crystal's error per GPa can be many times that."}, "notes": ["The remaining notes are on the crystal's structure and ground state.", "r²SCAN puts Cu's and Ag's filled d levels too high, so such a compound's gap is typically 0.6 to 1.1 eV too narrow, and can close."], "caution": "Some of these results are doubtful; see the notes after them.", "structure": {"cell": {"a": 5.422, "c": 27.085}, "sites": [["Cu", "1a", 0, 0, 0], ["Cu", "2f", 0.5, 0, 0.5], ["Cu", "2g", 0, 0, 0.2034], ["Cu", "2g", 0, 0, 0.4011], ["Cu", "4m", 0, 0.5, 0.1015], ["Cu", "4m", 0, 0.5, 0.302], ["Nb", "2g", 0, 0, 0.1016], ["V", "1c", 0, 0, 0.5], ["V", "2g", 0, 0, 0.3021], ["S", "4n", 0.2351, 0.2351, 0.2553], ["S", "4n", 0.2353, 0.2353, 0.4533], ["S", "4n", 0.2353, 0.2353, 0.6512], ["S", "4n", 0.245, 0.245, 0.0519], ["S", "4n", 0.2454, 0.2454, 0.8489]], "relaxed_in": "r²SCAN", "starting_structure": "a calculated one from the Materials Project"}, "values": {"gap_slope_with_pressure_meV_per_GPa": 16.9, "gap_slope_with_log_volume_eV": -0.76, "least_direct_gap_slope_with_log_volume_eV": null, "hydrostatic_bulk_modulus_GPa": 45.1}, "ground_state": {"method": "r²SCAN", "program": "dft", "energy_above_hull_meV_per_atom": 1, "band_gap_eV": 1.21, "magnetic_order": "none"}, "notes_on_the_results": {"notes": ["With 2% less and more volume (steps of 0.02 in ln V), and the shape and atoms relaxed, the pressure changes by +0.94 and −0.86 GPa, which is a bulk modulus of 45.1 GPa. Each 1% of volume changes a by 0.33% and c by 0.33%.", "The r²SCAN gap changes by +15 meV when squeezed and by −16 meV when stretched, so dE/d ln V is −0.76 eV and dE/dP is 16.9 meV per GPa.", "The least direct gap is given no slope, since the cell folds the bands of a smaller one.", "A slope of under 1 eV in the volume is within the method's error, so even its sign is unsure."]}, "run_times": {"this_property": ["r²SCAN relaxation in a fixed cell, 5 runs (40 atoms, 50 k-points): from 56 s (1 step) to 2.5 min (5 steps) on 16 vCPUs (Intel Xeon), summing to 7.7 min.", "r²SCAN single point with band energies, 3 runs (40 atoms, 25 k-points, bands at 17 k-points): 20 to 35 s each on 16 vCPUs (Intel Xeon), summing to 83 s.", "Together these used 2.4 vCPU-hours."]}}